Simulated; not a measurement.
{"formula": "La2Pd2Ag3", "space_group": "C2/m", "property": "optical response and colour of a metal", "method": {"name": "r²SCAN", "program": "dft", "known_error": "In our tests on 21 metals, its reflectance near 633 nm missed the measured one by 4 percentage points in the median, but by 19 to 28 in copper, TiN and AuAl₂, and in an earlier test by 38 in VN."}, "notes": ["The spectrum is that of independent particles, without local fields or spin–orbit coupling. The free electrons' damping isn't calculated, but taken as 0.1 eV. The transitions between bands are smeared by 0.1 eV, and their lifetimes, which would smooth peaks and dips, are left out.", "A reflectance is a flat surface's at normal incidence, and the colour is that of its mirror reflection in daylight. They and ε are means over polarisations. The film is free-standing and has that mean ε, and the sunlight is AM1.5G. The sphere is far smaller than the wavelength, and a value for a range is a mean over photon energy. The dip is the lowest clear local minimum from 390 to 750 nm, and its place is only rough.", "r²SCAN puts the filled d bands of Ag too high, so any transitions from them begin too low, in a true metal by some tenths of an eV. r²SCAN misplaces the f levels of La, so the transitions from or to them are unreliable.", "The lowest plasmon is taken as the first energy at which ε₁ rises through zero with an ε₂ under 2, or under 5 if that zero is sharp. The strongest peak of energy loss can lie far higher. Over 8 eV ε₁ often grazes zero, so the plasmon can be many eV wide, and another zero could have counted. Its energy hasn't been tested against measurement."], "values": {"unscreened_plasma_energy_of_free_electrons_eV": 3.66, "least_unscreened_plasma_energy_over_polarisations_eV": 2.78, "polarisation_of_plasmon_and_onset": "in the direction in which the crystal conducts best", "lowest_plasmon_eV": 9.61, "interband_onset_eV": null, "reflectance_percent": {"450 nm": 41, "550 nm": 46, "633 nm": 51, "650 nm": 52}, "permittivity_at_633_nm": {"ε1": -1.4, "ε2": 13}, "dip_in_reflectance": {"wavelength_nm": 440, "reflectance_percent": 41}, "interband_ε2": {"0.5 eV": 52, "0.75 eV": 37, "1 eV": 27, "1.25 eV": 22, "1.5 eV": 20, "2 eV": 13, "3 eV": 11, "5 eV": 6.9}, "plasmonic_quality_−ε1/ε2_at_633_nm": 0.11, "colour_CIELAB": {"L*": 74, "a*": 2, "b*": 6, "C*": 7}, "sunlight_absorbed_by_an_opaque_piece_percent": 45, "daylight_through_a_10_nm_film_percent": 36, "width_of_hyperbolic_range_eV": 0.0, "absorption_of_a_small_sphere_in_water_um2_per_um3": {"400 to 700 nm": 20, "700 to 1350 nm": 6.6}, "mean_interband_ε2_from_800_to_2500_nm": 30}, "structure": {"cell": {"a": 10.08, "b": 4.303, "c": 7.207, "beta": 98.27}, "sites": [["La", "4i", 0.3816, 0, 0.6708], ["Pd", "4i", 0.0962, 0, 0.6539], ["Ag", "2a", 0, 0, 0], ["Ag", "4i", 0.3063, 0, 0.1116]], "relaxed_in": "r²SCAN", "starting_structure": "a calculated one from the Alexandria database"}, "ground_state": {"method": "r²SCAN", "program": "dft", "energy_above_hull_meV_per_atom": 36, "magnetic_order": "none"}, "notes_on_the_results": {"notes": ["The free electrons' plasma energy is 3.66 eV (4.2 along b, 3.8 along c and 2.8 perpendicular to the bc plane). The plasmon is given for light polarised in the direction in which the crystal conducts best. That polarisation's ε₁ first rises through zero at 2.48 eV, but with an ε₂ of 9.3 that is too damped to count as a plasmon. The lowest zero that is sharp, or has little loss, is the plasmon at 9.61 eV.", "For light polarised in the direction in which the crystal conducts best, the ε₂ of the transitions between bands is already over 1 at 0.3 eV, the lowest energy that is looked at, so no onset is given. A clear window, in which it stays under 1 just above the plasmon, is looked for only where the plasmon lies under 5 eV.", "At 633 nm, by axis, ε is −4.4 + 12i at 19° from c, −3.7 + 13i along b and 3.8 + 15i at 10° from a. Depending on the polarisation, the reflectance runs from 46 to 53%, a contrast of 7 points.", "The absorption of a small sphere of it in water has no strong, clear peak between 0.5 and 5 eV, but rises to 69 μm² per μm³ by 5 eV. The sphere's plasmon needs ε₁ near −3.5 and a small ε₂.", "From 1.17 eV to 3.59 eV, ε₁ is negative for one polarisation and positive for another, and that is the widest of several such stretches. But to count as hyperbolic it has to be larger in size than ε₂ in both, and no such range is 0.05 eV wide. Within that stretch it comes nearest at 2.08 eV, where ε is −4.0 + 12i along b and 3.8 + 15i at 18° from a."]}, "run_times": {"this_property": ["r²SCAN single point with independent-particle optics (7 atoms, 400 k-points, 200-point k-mesh for the optics, 138 bands, k·p interpolation between the k-points): 2.5 min on 4 vCPUs (AMD EPYC)."]}}